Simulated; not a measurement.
{"formula": "Cu2HfSe3", "space_group": "C2/m", "property": "self-trapping of a carrier as a small polaron", "of": {"carrier": "electron"}, "method": {"name": "r²SCAN supercell at one k-point, searched from several distortions in PBEsol, with the carrier's self-interaction avoided by taking its energy from an orbital of the distorted, neutral cell and its forces from a run with a twentieth of it", "program": "VASP 6.6.1, with our DFT code for the permittivities", "known_error": "In 34 cases in oxides and halides, of which only three were free holes, it agreed with measurement on whether a carrier traps itself."}, "notes": ["A starting distortion around a single atom was calculated for Hf and Cu, and for no other element.", "Only a few of the crystal's bonds and sites were distorted, so a trap elsewhere isn't ruled out.", "The values leave out spin–orbit coupling.", "The remaining notes are on the crystal's structure and ground state.", "r²SCAN puts Cu's and Ag's filled d levels too high, so such a compound's gap is typically 0.6 to 1.1 eV too narrow, and can close."], "structure": {"cell": {"a": 19.151, "b": 3.855, "c": 6.842, "beta": 96.83}, "sites": [["Cu", "4i", 0.045, 0, 0.1596], ["Cu", "4i", 0.2906, 0, 0.5587], ["Hf", "4i", 0.3524, 0, 0.9525], ["Se", "4i", 0.0848, 0, 0.8328], ["Se", "4i", 0.2459, 0, 0.2153], ["Se", "4i", 0.4161, 0, 0.6451]], "relaxed_in": "r²SCAN", "starting_structure": "a calculated one, made by putting other elements into a structure from the Materials Project or the Crystallography Open Database and relaxing it with the learned potential PET-OMat"}, "values": {"trapping_energy_eV": 0.0}, "ground_state": {"method": "r²SCAN", "program": "our DFT code", "energy_above_hull_meV_per_atom": 0, "magnetic_order": "none"}, "notes_on_the_results": {"notes": ["The supercell has 48 atoms, and its images lie 10.3 Å apart. In that cell, at one mean-value k-point, away from Γ, VASP relaxed four starting distortions with PBEsol, in which none bound the electron, and then the likeliest of them with r²SCAN. In r²SCAN, at that k-point, the undistorted cell's lowest empty orbital is 68% on Hf, 18% on Se and 14% on Cu, counting only what lies within spheres about the atoms, which would miss much of it if it is s-like.", "No self-trapped electron was found. From the likeliest starting structure it spread too far to count as localised in both functionals, even when the forces that it exerts on the atoms were artificially increased. So the trapping energy is given as 0. A large polaron, wider than the cell, isn't ruled out."]}, "run_times": {"this_property": ["Our DFT code, r²SCAN single point (12 atoms, 36 k-points): 31 s on 4 vCPUs (Intel Xeon).", "Our DFT code, r²SCAN DFPT Γ-point phonons, permittivity and Born charges with their ground state (12 atoms, 135 k-points, 600-point k-mesh for the density and further k-points of its own for the field's response): 11 min on 16 vCPUs (Intel Xeon)."]}}